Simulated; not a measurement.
{"formula": "InGaS3", "space_group": "Cmc2_1", "property": "phonon spectrum", "method": {"name": "harmonic phonons by finite displacements in r²SCAN+rVV10", "program": "The DFT code for the forces and phonopy 4.13 for the interpolation, with our own scripts for the force constants and sums", "known_error": "In our tests of r²SCAN on insulators without moments, the highest optical frequency at Γ, without any longitudinal shift, was typically 1.3% from the measured one (91 crystals) and the entropy at 298 K 1.2% (62), with nine in ten within about 6 and 4%, but one soft polar mode was 30% too low."}, "notes": ["The force constants are from frozen waves at 12 distinct wavevectors, on a superlattice that is at least 12 Å across.", "The LO–TO splitting is from Born charges and ε∞ found by perturbation theory with r²SCAN.", "The optical frequencies at Γ are without the shift of the longitudinal modes.", "The sums over the modes are given whether or not the crystal survives to each temperature, and leave out anharmonicity and thermal expansion.", "An instability between the calculated wavevectors could be missed, as could a weak one to a uniform strain.", "The Debye temperature is that of a Debye spectrum with the same mean frequency, and can lie far from the usual one, which rests on the sound waves.", "The dispersion's lines are in the reciprocal axes of the conventional cell, and run from Γ up to the wave that doubles the primitive cell. A point with * is interpolated, which is least sure for the lowest branches, and can make a real mode imaginary. At ζ = 0 the longitudinal modes have their shift for that direction.", "Wavevectors q are in the reciprocal axes of the conventional cell. After ≡ comes the shortest equivalent one.", "The remaining notes are on the crystal's structure and ground state.", "The gap in r²SCAN+rVV10 is typically 20 to 30% too narrow, by our tests."], "caution": "Some of these results are doubtful; see the notes after them.", "structure": {"cell": {"a": 3.763, "b": 19.235, "c": 6.157}, "sites": [["In", "4a", 0, 0.1667, 0], ["Ga", "4a", 0, 0.3856, 0.0555], ["S", "4a", 0, 0.0646, 0.7064], ["S", "4a", 0, 0.2797, 0.2402], ["S", "4a", 0, 0.3969, 0.6948]], "relaxed_in": "r²SCAN+rVV10", "starting_structure": "a calculated one from the Materials Project"}, "values": {"has_imaginary_modes": null, "highest_frequency_cm-1": 419, "optical_frequencies_at_gamma_cm-1": [43, 56, 72, 91, 98, 102, 106, 125, 165, 173, 184, 185, 210, 220, 250, 256, 261, 267, 281, 318, 319, 322, 322, 336, 346, 389, 392], "highest_longitudinal_frequency_at_gamma_cm-1": 419, "frequencies_at_zone_boundary_cm-1": {"q = (1, 0, 0) ≡ (0, 1, 0)": [11, 26, 36, 37, 54, 75, 92, 96, 98, 102, 128, 164, 172, 185, 193, 203, 222, 258, 258, 259, 267, 282, 318, 319, 321, 324, 347, 363, 389, 393], "q = (0, 0, 1/2)": [54, 54, 57, 57, 76, 76, 89, 89, 120, 120, 146, 146, 181, 181, 202, 202, 239, 239, 259, 259, 276, 276, 318, 318, 325, 325, 340, 340, 409, 409], "q = (1, 0, 1/2) ≡ (0, 1, 1/2)": [58, 58, 62, 62, 72, 72, 89, 89, 119, 119, 145, 145, 181, 181, 203, 203, 240, 240, 259, 259, 272, 272, 318, 318, 326, 326, 343, 343, 407, 407], "q = (1/2, 1/2, 1/2)": [59, 59, 80, 80, 95, 95, 118, 118, 129, 129, 156, 156, 193, 193, 236, 236, 246, 246, 267, 267, 299, 299, 314, 314, 322, 322, 353, 353, 384, 384], "q = (1/2, 1/2, 0)": [60, 62, 86, 88, 92, 93, 125, 126, 141, 142, 158, 159, 210, 211, 218, 219, 256, 256, 259, 259, 296, 296, 310, 314, 318, 318, 349, 351, 391, 391]}, "dispersion_cm-1": {"(ζ, 0, 0)": {"ζ = 0": [0, 0, 0, 43, 56, 72, 91, 98, 102, 106, 125, 165, 184, 185, 185, 210, 220, 250, 261, 267, 281, 287, 318, 322, 322, 336, 346, 362, 389, 392], "ζ = 1/2*": [61, 62, 86, 88, 92, 93, 125, 126, 140, 143, 158, 159, 210, 212, 217, 220, 255, 256, 259, 259, 296, 296, 310, 314, 318, 319, 349, 351, 391, 391], "ζ = 1": [11, 26, 36, 37, 54, 75, 92, 96, 98, 102, 128, 164, 172, 185, 193, 203, 222, 258, 258, 259, 267, 282, 318, 319, 321, 324, 347, 363, 389, 393]}, "(0, ζ, 0)": {"ζ = 0": [0, 0, 0, 43, 56, 72, 91, 98, 103, 106, 125, 168, 173, 184, 185, 210, 220, 256, 258, 261, 267, 281, 318, 319, 322, 324, 346, 364, 389, 393], "ζ = 1/2*": [7, 18, 24, 39, 55, 73, 92, 97, 101, 104, 126, 166, 172, 184, 188, 207, 221, 257, 258, 260, 267, 282, 318, 319, 322, 324, 346, 363, 389, 393], "ζ = 1": [11, 26, 36, 37, 54, 75, 92, 96, 98, 102, 128, 164, 172, 185, 193, 203, 222, 258, 258, 259, 267, 282, 318, 319, 321, 324, 347, 363, 389, 393]}, "(0, 0, ζ)": {"ζ = 0": [0, 0, 0, 43, 56, 72, 91, 98, 102, 107, 131, 165, 173, 184, 187, 210, 241, 250, 256, 261, 281, 292, 318, 319, 322, 323, 336, 350, 392, 419], "ζ = 1/4*": [24, 35, 53, 58, 71, 80, 89, 95, 96, 110, 134, 161, 176, 183, 195, 211, 238, 246, 257, 261, 275, 286, 318, 319, 321, 326, 338, 346, 399, 416], "ζ = 1/2": [54, 54, 57, 57, 76, 76, 89, 89, 120, 120, 146, 146, 181, 181, 202, 202, 239, 239, 259, 259, 276, 276, 318, 318, 325, 325, 340, 340, 409, 409]}}, "density_of_states": {"bin_width_cm-1": 25, "percent_of_modes": [0, 2, 9, 11, 8, 7, 3, 5, 7, 6, 9, 6, 10, 7, 4, 5, 1]}, "mean_frequency_cm-1": 212, "mean_frequency_by_element_cm-1": {"In": 119, "Ga": 179, "S": 254}, "debye_temperature_of_the_mean_frequency_K": 406, "widest_gap_cm-1": 20, "branch_groups": [{"branches": 28, "range_cm-1": [0, 364], "kinetic_energy_percent": {"S": 59, "In": 21, "Ga": 20}}, {"branches": 2, "range_cm-1": [384, 419], "kinetic_energy_percent": {"S": 79, "Ga": 21}}], "zero_point_energy_meV_per_atom": 39.4, "vibrational_free_energy_meV_per_atom": {"50 K": 39, "100 K": 35, "200 K": 19, "298 K": -7, "600 K": -129, "1000 K": -349}, "vibrational_entropy_J_per_K_mol_atoms": {"50 K": 3.3, "100 K": 9.7, "200 K": 21.3, "298 K": 29.8, "600 K": 46.3, "1000 K": 58.9}, "isochoric_heat_capacity_J_per_K_mol_atoms": {"50 K": 6.0, "100 K": 12.9, "200 K": 20.1, "298 K": 22.5, "600 K": 24.3, "1000 K": 24.7}, "isochoric_specific_heat_at_298_K_J_per_g_K": 0.401, "mean_on_site_force_constant_N_per_m": {"In": 130, "Ga": 180, "S": 137}, "rms_displacement_along_one_axis_at_298_K_Å": null, "rms_displacement_along_one_axis_at_0_K_Å": null, "rms_displacement_by_axis_at_298_K_Å": null}, "ground_state": {"method": "r²SCAN+rVV10", "program": "dft", "energy_above_hull_meV_per_atom": 0, "magnetic_order": "none"}, "notes_on_the_results": {"notes": ["The zone's boundary is listed only where a wave doubles the cell. The softest mode there has 42% of its kinetic energy on In, 34% on S and 25% on Ga, and moves the atoms mostly along c.", "A mode at Γ or on the zone's boundary is too soft, beside the calculation's noise, to be sure of its frequency or that it's real, so the displacements are unsettled and may be far off, and the sums at 50 to 200 K are less sure than the rest."]}, "run_times": {"this_property": ["r²SCAN+rVV10 single point (10 atoms, 192 k-points): 25 s on 4 vCPUs (AMD EPYC).", "r²SCAN+rVV10 single point, 150 runs: from 9 s (10 atoms, 192 k-points) to 97 s (60 atoms, 32 k-points) on 16 vCPUs, summing to 85 min.", "r²SCAN DFPT permittivity and Born charges with their ground state (10 atoms, 60 k-points, further k-points of its own for the field's response): 32 s on 4 vCPUs (AMD EPYC 9R45).", "phonopy, phonon spectrum and thermal properties from given force constants (10 atoms): 3 s on 4 vCPUs (AMD EPYC).", "phonopy, phonon density of states from given force constants (10 atoms): 2 s on 4 vCPUs (AMD EPYC).", "phonopy, phonon dispersion from given force constants (10 atoms): 2 s on 4 vCPUs (AMD EPYC).", "Together these used 23 vCPU-hours."]}}